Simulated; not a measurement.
{"formula": "Zr2NiAl", "space_group": "P2_1/m", "property": "orbital make-up of the electronic states", "method": {"name": "r²SCAN, with Löwdin's projections of the states", "program": "our DFT code", "known_error": "In our tests on 61 crystals, our DFT code and VASP agreed within 0.05 eV on a centre and 1 point on a share nine times in ten, but another choice of orbitals often changes a share by 10 to 60% of itself, and typically moves a centre by 0.1 eV, or by 0.3 for an early metal's d and 0.7 for a metal's p."}, "notes": ["Our DFT code projects the states on free atoms' orbitals, made orthogonal by Löwdin's method, and our own script averages over energy, so counts and shares are approximate.", "A shell's centre is the mean energy of the middle 80% of its filled states, over all its element's atoms, and its marks are the means around their 10% and 90% points. Its count includes its share of the bonds, so a formally empty shell has one too.", "Energies are from the Fermi level, and states are counted down to −12 eV, or −17 for Zr 4d and Al 3p. A shell may have gaps between its marks, so its centre is a mean and needn't be a level. Weight in a distant band can pull a mark far out, and the centre too.", "Densities of states are of both spins, and are converged to about 5%, except beside narrow peaks and in dips. Those at the Fermi level are averaged over about 0.1 eV, so beside a steep edge they take in its tail.", "The rest of the states lies in shells that aren't named, such as most elements' outer s, or in no orbital, as between the atoms. Most metals' empty p shells aren't projected on, so their neighbours' counts and shares take in part of that weight."], "structure": {"cell": {"a": 5.71, "b": 4.516, "c": 5.76, "beta": 108.03}, "sites": [["Zr", "2e", 0.1335, 0.25, 0.4271], ["Zr", "2e", 0.751, 0.25, 0.8728], ["Ni", "2e", 0.2448, 0.25, 0.8984], ["Al", "2e", 0.593, 0.25, 0.303]], "relaxed_in": "r²SCAN", "starting_structure": "a calculated one from the Alexandria database"}, "values": {"filled_shells": {"Zr 4d": {"electrons_per_atom": 3.2, "centre_eV": -2.01, "lower_mark_eV": -4.3, "upper_mark_eV": -0.4}, "Ni 3d": {"electrons_per_atom": 8.8, "centre_eV": -2.29, "lower_mark_eV": -3.1, "upper_mark_eV": -1.2}, "Al 3p": {"electrons_per_atom": 2.4, "centre_eV": -2.6, "lower_mark_eV": -4.9, "upper_mark_eV": -0.7}}, "states_at_the_fermi_level_per_eV_per_atom": 0.7, "mean_states_per_eV_per_atom_in_ranges_from_the_fermi_level": {"−1.5 to 0 eV": 0.8, "−0.3 to 0 eV": 0.63, "0 to 0.3 eV": 0.62, "0 to 1.5 eV": 0.68}, "shares_at_the_fermi_level_percent": {"Zr 4d": 68, "Ni 3d": 16, "Al 3p": 7, "the rest": 8}, "states_at_the_fermi_level_per_eV_per_atom_of_its_element": {"Zr 4d": 0.95, "Ni 3d": 0.45, "Al 3p": 0.2}}, "ground_state": {"method": "r²SCAN", "program": "our DFT code", "energy_above_hull_meV_per_atom": 74, "magnetic_order": "none"}, "notes_on_the_results": {"notes": ["Within 1.5 eV of the Fermi level the density of states, per eV and atom and averaged over about 0.1 eV, is highest (1.11) at the lower end of that range. Within 1.5 eV of the Fermi level it is lowest (0.54) at +0.90 eV."]}, "run_times": {"this_property": ["Our DFT code, r²SCAN single point with density of states (8 atoms, 392 k-points, 2,160-point k-mesh for the density of states): 22 s on 16 vCPUs (AMD EPYC)."]}}